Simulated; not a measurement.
{"material": "Al₀.₉₃₇₅Ga₀.₀₆₂₅N/Al₀.₅₆₂₅Ga₀.₄₃₇₅N on GaN(0001)", "family": "junctions of wurtzite nitrides and oxides", "design": {"substrate": "GaN", "face": "0001", "first": "Al0.9375Ga0.0625N", "second": "Al0.5625Ga0.4375N"}, "junction": "Al₀.₉₃₇₅Ga₀.₀₆₂₅N/Al₀.₅₆₂₅Ga₀.₄₃₇₅N on GaN(0001)", "substrate": "GaN", "face": "0001", "method": "VASP. Each layer is strained to the substrate's lattice and relaxed in r²SCAN+rVV10. Its band edges are HSE06's, plus the shift that spin–orbit coupling gives the valence edge in r²SCAN. A superlattice of the two, relaxed in r²SCAN, lines them up. An alloy's conduction edge is the centre of its lowest unfolded valley.", "check_against_measurements": {"summary": "Against ten measured wurtzite junctions, all with GaN or ZnO as one side, changes in the barrier for holes were worse than predicting none. That comes from ScAlN on GaN, which missed a second-hand value (Jin et al., 2020, as quoted by Lonergan et al., 2026) by 0.79 eV. Our DFT code gives the same barrier within 0.01, and the cause is unchecked. Scandium was left out of these rules after that was seen. The other nine missed by 0.07 on average, where their measured barriers average only 0.11 and none is over 0.25, so they miss the bar too. Of four barriers for electrons, two came out at about half the measured value, and one at over twice it. Larger barriers are unchecked, and the gaps weren't scored.", "properties": {"barrier for electrons": {"bar": "missed, with only four measured junctions against the six needed, which were 0.18 eV off on barriers that average 0.33", "least_change_taken_as_resolved": "0.35 eV"}, "barrier for holes": {"bar": "missed, with an error in a change of 0.25 eV, or 0.09 without one junction with scandium, where predicting no change has 0.17 and the bar is half of that", "least_change_taken_as_resolved": "0.35 eV"}}, "failed": {"barrier for holes, counting one junction with scandium, which was then left out of the family": "an error in a change of 0.25 eV, against a bar of 0.09 and 0.17 for predicting no change"}}, "limits": "The atoms are at rest and the interfaces abrupt. Each layer is taken as coherent and uniform, whether or not it could be grown so. This method's gaps are mostly too small, by up to about 0.3 eV in cubic III–V compounds, 0.5 in cubic II–VI ones and 0.9 in ZnO, so it can close a narrow gap that is really open. On this polar face the layers' polarisation gives them fields. The barriers are the steps at the interfaces, without those. An alloy's small cell can split its top valence bands without any strain, which lifts its valence edge. The small cell also mixes the valleys, so the conduction edge can lie 0.3 eV above the cell's lowest level, and is then uncertain by about 0.1. The line-up is the mean over two cuts of the alloy's cell, of which the first is shown.", "definition": "A barrier is the step in energy that a carrier meets in passing from the first layer into the second, as the mean of the superlattice's two interfaces. For electrons it is the second layer's conduction edge less the first's, and for holes the first layer's valence edge less the second's.", "barriers_eV": {"HSE06": {"electrons": -0.575, "holes": -0.138}, "HSE06 with spin–orbit coupling": {"electrons": -0.575, "holes": -0.138}}, "alignment_as_calculated": "of type I, with both carriers in the second layer, though its smaller barrier is near enough to zero for the method's error to change the type", "fields_along_0001_in_the_superlattices_layers_MV_per_cm": [2.5, -3.0], "first_layer": {"material": "Al0.9375Ga0.0625N", "cell": "one special quasirandom structure of 32 atoms", "unstrained_a_by_Vegards_law_A": 3.107, "mean_strain_in_plane_percent": 2.41, "strain_along_growth_axis_percent": -1.36, "mean_tensile_stress_in_plane_GPa": 10.8, "mean_bond_lengths_A": {"Al–N": 1.912, "Ga–N": 1.963}, "band_gap_eV": {"HSE06": 4.93, "HSE06 with spin–orbit coupling": 4.93}, "HSE06_valleys_above_conduction_edge_eV": {"Γ": [0.0], "U": [1.12, 1.12, 1.12], "K": [1.41], "M": [1.65, 1.65, 1.65]}, "r2SCAN_splitting_of_top_two_valence_bands_by_strain_and_the_cells_low_symmetry_eV": 0.452, "structure_before_relaxing": {"cell_A": [[6.364, 0.0, 0.0], [-3.182, 5.511, 0.0], [0.0, 0.0, 9.824]], "symbols": ["Al", "N", "Al", "N", "Al", "N", "Al", "N", "Al", "N", "Al", "N", "Al", "N", "Al", "N", "Al", "N", "Al", "N", "Al", "N", "Al", "N", "Al", "N", "Al", "N", "Al", "N", "Ga", "N"], "positions_A": [[0.0, 1.837, 1.228], [0.0, 1.837, 3.07], [1.591, 0.919, 3.684], [1.591, 0.919, 0.614], [0.0, 1.837, 6.14], [0.0, 1.837, 7.982], [1.591, 0.919, 8.596], [1.591, 0.919, 5.526], [-1.591, 4.593, 1.228], [-1.591, 4.593, 3.07], [0.0, 3.674, 3.684], [0.0, 3.674, 0.614], [-1.591, 4.593, 6.14], [-1.591, 4.593, 7.982], [0.0, 3.674, 8.596], [0.0, 3.674, 5.526], [3.182, 1.837, 1.228], [3.182, 1.837, 3.07], [4.773, 0.919, 3.684], [4.773, 0.919, 0.614], [3.182, 1.837, 6.14], [3.182, 1.837, 7.982], [4.773, 0.919, 8.596], [4.773, 0.919, 5.526], [1.591, 4.593, 1.228], [1.591, 4.593, 3.07], [3.182, 3.674, 3.684], [3.182, 3.674, 0.614], [1.591, 4.593, 6.14], [1.591, 4.593, 7.982], [3.182, 3.674, 8.596], [3.182, 3.674, 5.526]]}, "structure_after_relaxing": {"cell_A": [[6.364, 0.0, 0.0], [-3.182, 5.511, 0.0], [0.0, 0.0, 9.831]], "symbols": ["Al", "N", "Al", "N", "Al", "N", "Al", "N", "Al", "N", "Al", "N", "Al", "N", "Al", "N", "Al", "N", "Al", "N", "Al", "N", "Al", "N", "Al", "N", "Al", "N", "Al", "N", "Ga", "N"], "positions_A": [[0.0, 1.837, 1.197], [0.0, 1.837, 3.101], [1.589, 0.92, 3.656], [1.591, 0.918, 0.647], [0.0, 1.837, 6.111], [0.0, 1.837, 8.022], [1.591, 0.919, 8.57], [1.588, 0.92, 5.556], [-1.586, 4.596, 1.208], [-1.588, 4.595, 3.11], [0.0, 3.672, 3.656], [0.0, 3.675, 0.647], [-1.589, 4.594, 6.1], [-1.556, 4.613, 8.0], [-0.0, 3.674, 8.57], [0.0, 3.671, 5.556], [3.182, 1.831, 1.208], [3.182, 1.833, 3.11], [4.775, 0.92, 3.656], [4.773, 0.918, 0.647], [3.182, 1.835, 6.1], [3.182, 1.796, 8.0], [4.773, 0.919, 8.57], [4.776, 0.92, 5.556], [1.586, 4.596, 1.208], [1.588, 4.595, 3.11], [3.182, 3.674, 3.651], [3.182, 3.674, 0.704], [1.589, 4.594, 6.1], [1.556, 4.613, 8.0], [3.182, 3.674, 8.572], [3.182, 3.674, 5.557]]}}, "second_layer": {"material": "Al0.5625Ga0.4375N", "cell": "one special quasirandom structure of 32 atoms", "unstrained_a_by_Vegards_law_A": 3.137, "mean_strain_in_plane_percent": 1.43, "strain_along_growth_axis_percent": -0.57, "mean_tensile_stress_in_plane_GPa": 6.7, "mean_bond_lengths_A": {"Al–N": 1.907, "Ga–N": 1.958}, "band_gap_eV": {"HSE06": 4.216, "HSE06 with spin–orbit coupling": 4.217}, "HSE06_valleys_above_conduction_edge_eV": {"Γ": [0.0], "U": [1.55, 1.55, 1.56], "K": [2.13], "M": [2.16, 2.17, 2.17]}, "r2SCAN_splitting_of_top_two_valence_bands_by_strain_and_the_cells_low_symmetry_eV": 0.149, "structure_before_relaxing": {"cell_A": [[6.364, 0.0, 0.0], [-3.182, 5.511, 0.0], [0.0, 0.0, 10.038]], "symbols": ["Al", "N", "Al", "N", "Ga", "N", "Al", "N", "Ga", "N", "Al", "N", "Al", "N", "Ga", "N", "Al", "N", "Ga", "N", "Al", "N", "Ga", "N", "Ga", "N", "Al", "N", "Al", "N", "Ga", "N"], "positions_A": [[0.0, 1.837, 1.255], [0.0, 1.837, 3.137], [1.591, 0.919, 3.764], [1.591, 0.919, 0.627], [0.0, 1.837, 6.274], [0.0, 1.837, 8.156], [1.591, 0.919, 8.783], [1.591, 0.919, 5.646], [-1.591, 4.593, 1.255], [-1.591, 4.593, 3.137], [0.0, 3.674, 3.764], [0.0, 3.674, 0.627], [-1.591, 4.593, 6.274], [-1.591, 4.593, 8.156], [0.0, 3.674, 8.783], [0.0, 3.674, 5.646], [3.182, 1.837, 1.255], [3.182, 1.837, 3.137], [4.773, 0.919, 3.764], [4.773, 0.919, 0.627], [3.182, 1.837, 6.274], [3.182, 1.837, 8.156], [4.773, 0.919, 8.783], [4.773, 0.919, 5.646], [1.591, 4.593, 1.255], [1.591, 4.593, 3.137], [3.182, 3.674, 3.764], [3.182, 3.674, 0.627], [1.591, 4.593, 6.274], [1.591, 4.593, 8.156], [3.182, 3.674, 8.783], [3.182, 3.674, 5.646]]}, "structure_after_relaxing": {"cell_A": [[6.364, 0.0, 0.0], [-3.182, 5.511, 0.0], [0.0, 0.0, 10.066]], "symbols": ["Al", "N", "Al", "N", "Ga", "N", "Al", "N", "Ga", "N", "Al", "N", "Al", "N", "Ga", "N", "Al", "N", "Ga", "N", "Al", "N", "Ga", "N", "Ga", "N", "Al", "N", "Al", "N", "Ga", "N"], "positions_A": [[0.008, 1.834, 1.248], [0.039, 1.856, 3.154], [1.594, 0.922, 3.758], [1.594, 0.955, 0.634], [0.009, 1.836, 6.264], [0.036, 1.815, 8.214], [1.596, 0.917, 8.791], [1.628, 0.901, 5.65], [-1.592, 4.598, 1.264], [-1.593, 4.593, 3.229], [-0.002, 3.669, 3.766], [-0.003, 3.639, 0.668], [-1.591, 4.597, 6.245], [-1.592, 4.638, 8.152], [-0.004, 3.68, 8.779], [-0.002, 3.709, 5.663], [3.175, 1.836, 1.251], [3.143, 1.86, 3.15], [4.77, 0.926, 3.756], [4.771, 0.957, 0.694], [3.175, 1.838, 6.261], [3.143, 1.815, 8.158], [4.765, 0.919, 8.789], [4.739, 0.904, 5.709], [1.593, 4.589, 1.264], [1.594, 4.55, 3.217], [3.184, 3.667, 3.775], [3.185, 3.636, 0.659], [1.592, 4.587, 6.244], [1.59, 4.594, 8.14], [3.184, 3.674, 8.77], [3.185, 3.669, 5.682]]}}, "superlattice_before_relaxing": {"cell_A": [[6.364, 0.0, 0.0], [-3.182, 5.511, 0.0], [0.0, 0.0, 29.845]], "symbols": ["Al", "N", "Al", "N", "Al", "N", "Al", "N", "Al", "N", "Al", "N", "Al", "N", "Al", "N", "Al", "N", "Al", "N", "Al", "N", "Al", "N", "Al", "N", "Al", "N", "Al", "N", "Ga", "N", "Al", "N", "Al", "N", "Al", "N", "Al", "N", "Al", "N", "Al", "N", "Al", "N", "Al", "N", "Al", "N", "Al", "N", "Ga", "N", "Al", "N", "Ga", "N", "Al", "N", "Al", "N", "Ga", "N", "Al", "N", "Ga", "N", "Al", "N", "Ga", "N", "Ga", "N", "Al", "N", "Al", "N", "Ga", "N", "Al", "N", "Al", "N", "Ga", "N", "Al", "N", "Al", "N", "Ga", "N", "Ga", "N", "Al", "N"], "positions_A": [[0.0, 1.837, 1.197], [0.0, 1.837, 3.101], [1.589, 0.92, 3.656], [1.591, 0.918, 0.647], [0.0, 1.837, 6.111], [0.0, 1.837, 8.022], [1.591, 0.919, 8.57], [1.588, 0.92, 5.556], [-1.586, 4.596, 1.208], [-1.588, 4.595, 3.11], [0.0, 3.672, 3.656], [0.0, 3.675, 0.647], [-1.589, 4.594, 6.1], [-1.556, 4.613, 8.0], [0.0, 3.674, 8.57], [0.0, 3.671, 5.556], [3.182, 1.831, 1.208], [3.182, 1.833, 3.11], [4.775, 0.92, 3.656], [4.773, 0.918, 0.647], [3.182, 1.835, 6.1], [3.182, 1.796, 8.0], [4.773, 0.919, 8.57], [4.776, 0.92, 5.556], [1.586, 4.596, 1.208], [1.588, 4.595, 3.11], [3.182, 3.674, 3.651], [3.182, 3.674, 0.704], [1.589, 4.594, 6.1], [1.556, 4.613, 8.0], [3.182, 3.674, 8.572], [3.182, 3.674, 5.557], [0.0, 1.837, 11.028], [0.0, 1.837, 12.932], [1.589, 0.92, 13.486], [1.591, 0.918, 10.478], [-1.586, 4.596, 11.039], [-1.588, 4.595, 12.941], [0.0, 3.672, 13.486], [0.0, 3.675, 10.478], [3.182, 1.831, 11.039], [3.182, 1.833, 12.941], [4.775, 0.92, 13.486], [4.773, 0.918, 10.478], [1.586, 4.596, 11.039], [1.588, 4.595, 12.941], [3.182, 3.674, 13.481], [3.182, 3.674, 10.535], [0.008, 1.834, 15.994], [0.039, 1.856, 17.9], [1.594, 0.922, 18.503], [1.594, 0.955, 15.38], [0.009, 1.836, 21.01], [0.036, 1.815, 22.96], [1.596, 0.917, 23.537], [1.628, 0.901, 20.396], [-1.592, 4.598, 16.01], [-1.593, 4.593, 17.974], [-0.002, 3.669, 18.512], [-0.003, 3.639, 15.413], [-1.591, 4.597, 20.991], [-1.592, 4.638, 22.897], [-0.004, 3.68, 23.525], [-0.002, 3.709, 20.409], [3.175, 1.836, 15.997], [3.143, 1.86, 17.896], [4.77, 0.926, 18.502], [4.771, 0.957, 15.44], [3.175, 1.838, 21.007], [3.143, 1.815, 22.904], [4.765, 0.919, 23.535], [4.739, 0.904, 20.455], [1.593, 4.589, 16.01], [1.594, 4.55, 17.963], [3.184, 3.667, 18.521], [3.185, 3.636, 15.404], [1.592, 4.587, 20.99], [1.59, 4.594, 22.885], [3.184, 3.674, 23.516], [3.185, 3.669, 20.428], [0.008, 1.834, 26.06], [0.039, 1.856, 27.967], [1.594, 0.922, 28.57], [1.594, 0.955, 25.447], [-1.592, 4.598, 26.076], [-1.593, 4.593, 28.041], [-0.002, 3.669, 28.578], [-0.003, 3.639, 25.48], [3.175, 1.836, 26.063], [3.143, 1.86, 27.963], [4.77, 0.926, 28.568], [4.771, 0.957, 25.507], [1.593, 4.589, 26.076], [1.594, 4.55, 28.03], [3.184, 3.667, 28.587], [3.185, 3.636, 25.471]]}, "superlattice_after_relaxing": {"cell_A": [[6.364, 0.0, 0.0], [-3.182, 5.511, 0.0], [0.0, 0.0, 29.845]], "symbols": ["Al", "N", "Al", "N", "Al", "N", "Al", "N", "Al", "N", "Al", "N", "Al", "N", "Al", "N", "Al", "N", "Al", "N", "Al", "N", "Al", "N", "Al", "N", "Al", "N", "Al", "N", "Ga", "N", "Al", "N", "Al", "N", "Al", "N", "Al", "N", "Al", "N", "Al", "N", "Al", "N", "Al", "N", "Al", "N", "Al", "N", "Ga", "N", "Al", "N", "Ga", "N", "Al", "N", "Al", "N", "Ga", "N", "Al", "N", "Ga", "N", "Al", "N", "Ga", "N", "Ga", "N", "Al", "N", "Al", "N", "Ga", "N", "Al", "N", "Al", "N", "Ga", "N", "Al", "N", "Al", "N", "Ga", "N", "Ga", "N", "Al", "N"], "positions_A": [[0.005, 1.839, 1.204], [0.003, 1.838, 3.097], [1.59, 0.917, 3.653], [1.591, 0.923, 0.629], [-0.0, 1.837, 6.109], [-0.0, 1.837, 8.017], [1.591, 0.919, 8.577], [1.589, 0.918, 5.549], [-1.591, 4.592, 1.186], [-1.591, 4.593, 3.089], [-0.0, 3.673, 3.65], [-0.0, 3.669, 0.632], [-1.588, 4.593, 6.104], [-1.555, 4.613, 8.0], [0.0, 3.673, 8.578], [-0.001, 3.672, 5.547], [3.177, 1.84, 1.205], [3.179, 1.838, 3.1], [4.774, 0.918, 3.647], [4.773, 0.922, 0.683], [3.183, 1.833, 6.101], [3.182, 1.796, 7.998], [4.774, 0.918, 8.577], [4.776, 0.919, 5.545], [1.591, 4.585, 1.195], [1.591, 4.589, 3.094], [3.183, 3.675, 3.652], [3.182, 3.669, 0.634], [1.588, 4.594, 6.101], [1.555, 4.613, 7.998], [3.182, 3.674, 8.582], [3.183, 3.674, 5.552], [-0.0, 1.835, 11.042], [-0.001, 1.834, 12.942], [1.59, 0.921, 13.51], [1.591, 0.919, 10.48], [-1.585, 4.598, 11.054], [-1.587, 4.597, 12.951], [-0.001, 3.671, 13.501], [0.001, 3.674, 10.484], [3.182, 1.828, 11.053], [3.183, 1.83, 12.949], [4.774, 0.922, 13.514], [4.773, 0.918, 10.48], [1.585, 4.598, 11.056], [1.588, 4.598, 12.955], [3.183, 3.672, 13.492], [3.182, 3.674, 10.543], [0.003, 1.837, 15.999], [0.035, 1.859, 17.908], [1.595, 0.923, 18.494], [1.59, 0.957, 15.413], [0.009, 1.836, 21.003], [0.036, 1.816, 22.963], [1.596, 0.918, 23.533], [1.628, 0.902, 20.395], [-1.593, 4.591, 16.006], [-1.593, 4.59, 17.978], [-0.002, 3.671, 18.512], [-0.002, 3.633, 15.395], [-1.591, 4.599, 20.987], [-1.592, 4.639, 22.9], [-0.005, 3.681, 23.523], [-0.001, 3.711, 20.414], [3.179, 1.839, 15.992], [3.146, 1.862, 17.898], [4.769, 0.926, 18.501], [4.774, 0.959, 15.422], [3.173, 1.838, 21.003], [3.142, 1.816, 22.906], [4.765, 0.92, 23.531], [4.738, 0.904, 20.461], [1.593, 4.588, 15.998], [1.593, 4.55, 17.962], [3.184, 3.667, 18.519], [3.184, 3.635, 15.387], [1.592, 4.588, 20.991], [1.59, 4.594, 22.891], [3.184, 3.674, 23.513], [3.184, 3.67, 20.432], [0.009, 1.834, 26.055], [0.04, 1.857, 27.964], [1.591, 0.924, 28.572], [1.594, 0.956, 25.448], [-1.592, 4.601, 26.074], [-1.592, 4.595, 28.048], [-0.001, 3.667, 28.576], [-0.003, 3.639, 25.484], [3.174, 1.835, 26.061], [3.142, 1.858, 27.968], [4.774, 0.927, 28.568], [4.77, 0.959, 25.51], [1.592, 4.591, 26.073], [1.592, 4.552, 28.033], [3.183, 3.667, 28.578], [3.185, 3.636, 25.478]]}, "run_times": ["r²SCAN+rVV10 relaxation of a strained layer in VASP, 2 runs (32 atoms): 912 to 1,131 s each on 16 vCPUs (AMD EPYC).", "r²SCAN and HSE06 levels of a strained layer in VASP, 2 runs (32 atoms): 919 to 1,163 s each on 16 vCPUs (AMD EPYC, Intel Xeon).", "r²SCAN levels of a strained layer, without and with spin–orbit coupling, in VASP, 2 runs (32 atoms): 370 to 733 s each on 16 vCPUs (AMD EPYC, Intel Xeon).", "r²SCAN relaxation of the superlattice in VASP, 2 runs (96 atoms): 391 to 531 s each on 60 vCPUs (AMD EPYC)."]}